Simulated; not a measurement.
{"pair": "C–Cu", "atomic_numbers": [6, 29], "series": ["Short-range repulsion between C and another atom", "Short-range repulsion between Cu and another atom"], "about": "The energy of two neutral atoms as they're pushed together, over that of the separate atoms in the same method. It sets how an ion scatters and slows in plasma etching, sputtering and implantation. Each value is that of the lowest electronic state found with the nuclei at rest. A real collision can be too fast to stay in that state, and can eject electrons, and in a solid the neighbours change the last few eV.", "method": "All-electron calculations in PySCF, spin-unrestricted, with scalar relativity (spin-free X2C), Gaussian nuclei, density fitting and no spin–orbit coupling. The basis is Dyall's uncontracted all-electron triple-zeta one, to which we added even-tempered diffuse functions, and d and f functions in its gaps. It has no counterpoise correction. Of the functionals, r²SCAN is the main one, and only ωB97M-V has a term for dispersion.", "search": "At each distance r²SCAN searched the spins and the numbers of filled σ, π, δ and φ orbitals, in the like double-zeta basis, with real orbitals and the symmetry C2v. It moved one electron at a time, tried the neighbouring distances' configurations and orbitals, and tried opposite spins on the two atoms. The other methods ranked up to twelve of its configurations within 2 eV of its lowest, in that basis. Its own lowest few and each of theirs were then run in the triple-zeta basis, where each method gives its lowest. They all start from r²SCAN's orbitals, so they can miss a state that it puts higher or lacks, as where Hartree–Fock would part the two spins further, or slide into another of the same symmetry. No solution's stability was tested, so one may be a saddle point, and too high. For each free atom, up to eight within 2 eV were run in every method. A d-block atom was also run from every high-spin filling of its s and d orbitals, and of their hybrids. Under about 100 eV, Hartree–Fock then made a like search of its own for the pair, and gives the lower of its two results. MP2 and CCSD(T) weren't run on that search's states.", "correlated_methods": "CCSD(T) is unrestricted MP2 in the triple-zeta basis, plus the difference between CCSD(T) and MP2 in the double-zeta one, without its highest empty orbitals. For the pair it's the lowest over the configurations that are lowest in r²SCAN, ωB97M-V or MP2. A run with an amplitude over 0.6 has broken down, and isn't counted, for the pair or for an atom. CCSD(T) also needs the same Hartree–Fock determinant in both bases. So under 100 eV it isn't given where a jump in the difference between their MP2 correlation energies suggests otherwise, as at about 0.2% of points. MP2 and CCSD(T) correlate all 35 electrons.", "formulas": "ZBL, Kr–C and Molière aren't calculations of this pair. They're the general screened Coulomb formulas that simulators of sputtering and implantation use, with the last two on Firsov's screening length, as in SDTrimSP's manual (Mutzke et al., report IPP 2019-02).", "numerical_checks": "A sample of 89 pairs was searched again, about twice as widely. Atoms with open d shells are the hardest to search, and there is one such atom in 39 of those pairs, and two in 14. Of the sample's 1845 distances, the second search was over 0.05 eV lower at 5 (at worst by 0.08 eV, for Mg–La at 2.2 Å, or 4% of its energy of 2.11 eV), and the first at 4 (at worst by 0.12 eV, for Br–Zr at 2 Å, or 7.1% of its energy of -1.67 eV). At 24 test geometries of 12 pairs, a much finer grid, exact integrals on the same density, and dropping fewer nearly dependent functions each moved r²SCAN's repulsion by at most 0.004 eV, and at most 0.7%.", "lab_check": "This sort of pair hasn't been checked against measurements, which we have only for pairs of noble gases. Pairs of noble gases missed our check against 26 curves of 14 pairs, which were fitted to the scattering of fast beams between 1954 and 1974, and mostly come from one review (Leonas, Sov. Phys. Usp. 15, 266 (1973)). At the middles of those curves, from 0.4 to 78 eV, r²SCAN's closest approach is off by a mean 5.4% (the mark was 5%, the signed mean is +3.7% and the worst 13%), CCSD(T)'s by 5.4% and the ZBL formula's by 9.7%. In its changes between pairs, of a mean 0.61 Å, r²SCAN is off by 21% (the mark was a third), with the right sign in 219 of the 222 over 0.1 Å.", "free_atoms_in_r²SCAN": {"C": {"spin": 2, "highest_filled_level_eV": -6.57}, "Cu": {"spin": 1, "highest_filled_level_eV": -4.91}}, "energies_eV": [{"distance_Å": 0.125, "r²SCAN": 8461.3, "LDA": 8455.3, "PBE0": 8460.9, "ωB97M-V": 8462.9, "Hartree–Fock": 8462.8, "MP2": 8463.8, "CCSD(T)": 8462.2, "ZBL": 8454.9, "Kr–C": 8608.0, "Molière": 8237.5}, {"distance_Å": 0.15, "r²SCAN": 6127.7, "LDA": 6122.2, "PBE0": 6127.3, "ωB97M-V": 6129.2, "Hartree–Fock": 6128.6, "MP2": 6130.0, "CCSD(T)": 6128.3, "ZBL": 6159.5, "Kr–C": 6283.1, "Molière": 6021.6}, {"distance_Å": 0.2, "r²SCAN": 3474.9, "LDA": 3470.6, "PBE0": 3474.6, "ωB97M-V": 3475.9, "Hartree–Fock": 3473.9, "MP2": 3476.3, "CCSD(T)": 3474.4, "ZBL": 3590.3, "Kr–C": 3695.4, "Molière": 3559.1}, {"distance_Å": 0.25, "r²SCAN": 2137.8, "LDA": 2134.1, "PBE0": 2137.6, "ωB97M-V": 2138.7, "Hartree–Fock": 2136.2, "MP2": 2138.9, "CCSD(T)": 2137.1, "ZBL": 2270.1, "Kr–C": 2368.2, "Molière": 2306.3}, {"distance_Å": 0.3, "r²SCAN": 1409.5, "LDA": 1405.9, "PBE0": 1409.3, "ωB97M-V": 1410.4, "Hartree–Fock": 1408.1, "MP2": 1410.8, "CCSD(T)": 1409.0, "ZBL": 1515.3, "Kr–C": 1604.4, "Molière": 1591.8}, {"distance_Å": 0.35, "r²SCAN": 980.6, "LDA": 977.1, "PBE0": 980.6, "ωB97M-V": 981.7, "Hartree–Fock": 980.2, "MP2": 982.5, "CCSD(T)": 980.9, "ZBL": 1052.6, "Kr–C": 1130.3, "Molière": 1149.7}, {"distance_Å": 0.4, "r²SCAN": 703.0, "LDA": 699.5, "PBE0": 703.1, "ωB97M-V": 704.2, "Hartree–Fock": 704.0, "MP2": 705.5, "CCSD(T)": 704.1, "ZBL": 754.2, "Kr–C": 819.8, "Molière": 858.7}, {"distance_Å": 0.45, "r²SCAN": 507.3, "LDA": 503.8, "PBE0": 507.5, "ωB97M-V": 508.4, "Hartree–Fock": 509.2, "MP2": 509.7, "CCSD(T)": 508.8, "ZBL": 554.2, "Kr–C": 608.4, "Molière": 657.8}, {"distance_Å": 0.5, "r²SCAN": 362.2, "LDA": 359.6, "PBE0": 362.4, "ωB97M-V": 363.2, "Hartree–Fock": 363.3, "MP2": 364.0, "CCSD(T)": 363.2, "ZBL": 415.7, "Kr–C": 460.1, "Molière": 513.7}, {"distance_Å": 0.6, "r²SCAN": 187.0, "LDA": 185.4, "PBE0": 187.3, "ωB97M-V": 187.8, "Hartree–Fock": 187.1, "MP2": 188.2, "CCSD(T)": 187.6, "ZBL": 245.9, "Kr–C": 275.1, "Molière": 326.4}, {"distance_Å": 0.7, "r²SCAN": 101.3, "LDA": 100.1, "PBE0": 101.7, "ωB97M-V": 102.1, "Hartree–Fock": 102.0, "MP2": 102.3, "CCSD(T)": 102.0, "ZBL": 153.0, "Kr–C": 172.6, "Molière": 215.5}, {"distance_Å": 0.8, "r²SCAN": 57.49, "LDA": 56.41, "PBE0": 57.95, "ωB97M-V": 58.24, "Hartree–Fock": 58.85, "MP2": 58.33, "CCSD(T)": 58.27, "ZBL": 98.96, "Kr–C": 112.3, "Molière": 145.8}, {"distance_Å": 0.9, "r²SCAN": 33.4, "LDA": 32.38, "PBE0": 33.92, "ωB97M-V": 34.15, "Hartree–Fock": 35.5, "MP2": 34.12, "CCSD(T)": 34.3, "ZBL": 65.9, "Kr–C": 75.25, "Molière": 100.5}, {"distance_Å": 1.0, "r²SCAN": 19.13, "LDA": 18.16, "PBE0": 19.73, "ωB97M-V": 19.94, "Hartree–Fock": 21.91, "MP2": 19.76, "CCSD(T)": 20.13, "ZBL": 44.93, "Kr–C": 51.63, "Molière": 70.2}, {"distance_Å": 1.1, "r²SCAN": 10.27, "LDA": 9.324, "PBE0": 10.92, "ωB97M-V": 11.14, "Hartree–Fock": 13.56, "MP2": 10.78, "CCSD(T)": 11.32, "ZBL": 31.23, "Kr–C": 36.1, "Molière": 49.55}, {"distance_Å": 1.2, "r²SCAN": 4.689, "LDA": 3.783, "PBE0": 5.37, "ωB97M-V": 5.594, "Hartree–Fock": 8.253, "MP2": 5.091, "CCSD(T)": 5.732, "ZBL": 22.07, "Kr–C": 25.62, "Molière": 35.27}, {"distance_Å": 1.3, "r²SCAN": 1.232, "LDA": 0.377, "PBE0": 1.905, "ωB97M-V": 2.133, "Hartree–Fock": 4.754, "MP2": 1.638, "CCSD(T)": 2.229, "ZBL": 15.83, "Kr–C": 18.41, "Molière": 25.29}, {"distance_Å": 1.4, "r²SCAN": -0.83, "LDA": -1.706, "PBE0": -0.194, "ωB97M-V": 0.023, "Hartree–Fock": 2.409, "MP2": -0.409, "CCSD(T)": 0.108, "ZBL": 11.5, "Kr–C": 13.37, "Molière": 18.24}, {"distance_Å": 1.5, "r²SCAN": -1.983, "LDA": -2.896, "PBE0": -1.404, "ωB97M-V": -1.206, "Hartree–Fock": 0.881, "MP2": -1.485, "CCSD(T)": -1.122, "ZBL": 8.453, "Kr–C": 9.782, "Molière": 13.22}], "closest_approach": {"about": "The turning point of a head-on collision with that energy in the centre-of-mass frame, by interpolating each method's energies.", "values": [{"energy_eV": 1, "distance_Å": {"r²SCAN": 1.309, "LDA": 1.278, "PBE0": 1.337, "ωB97M-V": 1.347, "Hartree–Fock": 1.489, "MP2": 1.326, "CCSD(T)": 1.351, "ZBL": 2.306, "Kr–C": 2.284, "Molière": 2.345}, "formulas'_errors_in_%_of_r²SCAN's_distance": {"ZBL": 76.2, "Kr–C": 74.5, "Molière": 79.2}, "of_the_methods_but_Hartree–Fock": {"spread_in_%_of_r²SCAN's_distance": 5.6, "against_ZBL": "all stop the atoms closer together"}}, {"energy_eV": 3, "distance_Å": {"r²SCAN": 1.243, "LDA": 1.219, "PBE0": 1.263, "ωB97M-V": 1.27, "Hartree–Fock": 1.371, "MP2": 1.254, "CCSD(T)": 1.273, "ZBL": 1.866, "Kr–C": 1.897, "Molière": 1.978}, "formulas'_errors_in_%_of_r²SCAN's_distance": {"ZBL": 50.1, "Kr–C": 52.6, "Molière": 59.2}, "of_the_methods_but_Hartree–Fock": {"spread_in_%_of_r²SCAN's_distance": 4.4, "against_ZBL": "all stop the atoms closer together"}}, {"energy_eV": 10, "distance_Å": {"r²SCAN": 1.104, "LDA": 1.09, "PBE0": 1.114, "ωB97M-V": 1.117, "Hartree–Fock": 1.162, "MP2": 1.111, "CCSD(T)": 1.12, "ZBL": 1.445, "Kr–C": 1.493, "Molière": 1.588}, "formulas'_errors_in_%_of_r²SCAN's_distance": {"ZBL": 30.9, "Kr–C": 35.2, "Molière": 43.9}, "of_the_methods_but_Hartree–Fock": {"spread_in_%_of_r²SCAN's_distance": 2.7, "against_ZBL": "all stop the atoms closer together"}}, {"energy_eV": 30, "distance_Å": {"r²SCAN": 0.92, "LDA": 0.914, "PBE0": 0.923, "ωB97M-V": 0.924, "Hartree–Fock": 0.935, "MP2": 0.924, "CCSD(T)": 0.925, "ZBL": 1.111, "Kr–C": 1.153, "Molière": 1.248}, "formulas'_errors_in_%_of_r²SCAN's_distance": {"ZBL": 20.8, "Kr–C": 25.4, "Molière": 35.8}, "of_the_methods_but_Hartree–Fock": {"spread_in_%_of_r²SCAN's_distance": 1.3, "against_ZBL": "all stop the atoms closer together"}}, {"energy_eV": 100, "distance_Å": {"r²SCAN": 0.702, "LDA": 0.7, "PBE0": 0.703, "ωB97M-V": 0.704, "Hartree–Fock": 0.703, "MP2": 0.704, "CCSD(T)": 0.703, "ZBL": 0.798, "Kr–C": 0.828, "Molière": 0.901}, "formulas'_errors_in_%_of_r²SCAN's_distance": {"ZBL": 13.6, "Kr–C": 17.9, "Molière": 28.4}, "of_the_methods_but_Hartree–Fock": {"spread_in_%_of_r²SCAN's_distance": 0.5, "against_ZBL": "all stop the atoms closer together"}}, {"energy_eV": 300, "distance_Å": {"r²SCAN": 0.528, "LDA": 0.527, "PBE0": 0.528, "ωB97M-V": 0.528, "Hartree–Fock": 0.528, "MP2": 0.529, "CCSD(T)": 0.528, "ZBL": 0.561, "Kr–C": 0.582, "Molière": 0.62}, "formulas'_errors_in_%_of_r²SCAN's_distance": {"ZBL": 6.2, "Kr–C": 10.3, "Molière": 17.4}, "of_the_methods_but_Hartree–Fock": {"spread_in_%_of_r²SCAN's_distance": 0.4, "against_ZBL": "all stop the atoms closer together"}}, {"energy_eV": 1000, "distance_Å": {"r²SCAN": 0.3472, "LDA": 0.3467, "PBE0": 0.3472, "ωB97M-V": 0.3473, "Hartree–Fock": 0.3471, "MP2": 0.3475, "CCSD(T)": 0.3472, "ZBL": 0.3574, "Kr–C": 0.3686, "Molière": 0.3733}, "formulas'_errors_in_%_of_r²SCAN's_distance": {"ZBL": 2.9, "Kr–C": 6.2, "Molière": 7.5}, "of_the_methods_but_Hartree–Fock": {"spread_in_%_of_r²SCAN's_distance": 0.2, "against_ZBL": "all stop the atoms closer together"}}, {"energy_eV": 3000, "distance_Å": {"r²SCAN": 0.2144, "LDA": 0.2142, "PBE0": 0.2144, "ωB97M-V": 0.2144, "Hartree–Fock": 0.2143, "MP2": 0.2144, "CCSD(T)": 0.2144, "ZBL": 0.2188, "Kr–C": 0.2225, "Molière": 0.2187}, "formulas'_errors_in_%_of_r²SCAN's_distance": {"ZBL": 2.0, "Kr–C": 3.8, "Molière": 2.0}, "of_the_methods_but_Hartree–Fock": {"spread_in_%_of_r²SCAN's_distance": 0.1, "against_ZBL": "all stop the atoms closer together"}}]}, "momentum_transfer_cross_section": {"about": "The classical scattering integral of 1 − cos θ over the impact area, at that energy in the centre-of-mass frame, by our own quadrature. A calculated curve counts only where it's positive, so the pair's attraction is left out. The nuclear stopping is the energy that the moving atom loses to one at rest, integrated over the impact area, and so is that area times half its loss in a head-on collision. It's for the elements' mean masses, and leaves out electronic stopping.", "values": [{"energy_eV": 100, "area_Å²": {"r²SCAN": 1.86, "LDA": 1.85, "PBE0": 1.87, "ωB97M-V": 1.87, "MP2": 1.88, "CCSD(T)": 1.87, "ZBL": 2.48, "Kr–C": 2.68, "Molière": 3.18}, "formulas'_errors_in_%_of_r²SCAN's_area": {"ZBL": 33.1, "Kr–C": 43.8, "Molière": 70.6}, "nuclear_stopping": {"C on Cu": {"energy_in_the_laboratory_eV": 119, "eV_Å²": {"r²SCAN": 59.3, "ZBL": 78.9}}, "Cu on C": {"energy_in_the_laboratory_eV": 629, "eV_Å²": {"r²SCAN": 314.0, "ZBL": 417.0}}}}, {"energy_eV": 300, "area_Å²": {"r²SCAN": 1.08, "LDA": 1.07, "PBE0": 1.08, "ωB97M-V": 1.08, "MP2": 1.08, "CCSD(T)": 1.08, "ZBL": 1.28, "Kr–C": 1.38, "Molière": 1.61}, "formulas'_errors_in_%_of_r²SCAN's_area": {"ZBL": 19.0, "Kr–C": 28.5, "Molière": 49.7}, "nuclear_stopping": {"C on Cu": {"energy_in_the_laboratory_eV": 357, "eV_Å²": {"r²SCAN": 103.0, "ZBL": 122.0}}, "Cu on C": {"energy_in_the_laboratory_eV": 1887, "eV_Å²": {"r²SCAN": 543.0, "ZBL": 646.0}}}}, {"energy_eV": 1000, "area_Å²": {"r²SCAN": 0.519, "LDA": 0.517, "PBE0": 0.519, "ωB97M-V": 0.519, "MP2": 0.52, "CCSD(T)": 0.519, "ZBL": 0.553, "Kr–C": 0.593, "Molière": 0.639}, "formulas'_errors_in_%_of_r²SCAN's_area": {"ZBL": 6.6, "Kr–C": 14.3, "Molière": 23.1}, "nuclear_stopping": {"C on Cu": {"energy_in_the_laboratory_eV": 1189, "eV_Å²": {"r²SCAN": 165.0, "ZBL": 176.0}}, "Cu on C": {"energy_in_the_laboratory_eV": 6291, "eV_Å²": {"r²SCAN": 873.0, "ZBL": 930.0}}}}, {"energy_eV": 3000, "area_Å²": {"r²SCAN": 0.214, "LDA": 0.213, "PBE0": 0.214, "ωB97M-V": 0.214, "MP2": 0.214, "CCSD(T)": 0.214, "ZBL": 0.225, "Kr–C": 0.236, "Molière": 0.236}, "formulas'_errors_in_%_of_r²SCAN's_area": {"ZBL": 5.2, "Kr–C": 10.5, "Molière": 10.2}, "nuclear_stopping": {"C on Cu": {"energy_in_the_laboratory_eV": 3567, "eV_Å²": {"r²SCAN": 204.0, "ZBL": 215.0}}, "Cu on C": {"energy_in_the_laboratory_eV": 18872, "eV_Å²": {"r²SCAN": 1080.0, "ZBL": 1140.0}}}}]}, "electronic_states": {"about": "In r²SCAN. The screening is the energy as a share of the bare nuclei's repulsion. The spin is the excess of electrons with one spin over those with the other, or 2S. Where S² is well over S(S + 1), the determinant mixes several spin states, and its spin needn't be the true ground state's. Other methods' spins are given where their lowest configuration's differs. A dipole is positive if the second atom's end is. The next configuration's energy is over the lowest's, and is given only where one that was run lies within 1 eV. It has to differ in its numbers of σ, π, δ or φ electrons, or of doubly filled orbitals.", "values": [{"distance_Å": 0.125, "screening": 0.422, "electrons": "16 σ, 15 π, 4 δ", "spin": 1, "S²": 0.76, "highest_filled_level_eV": -6.65, "dipole_D": -0.8, "starts_tried": 5}, {"distance_Å": 0.15, "screening": 0.367, "electrons": "16 σ, 15 π, 4 δ", "spin": 1, "S²": 0.76, "highest_filled_level_eV": -6.33, "dipole_D": -0.4, "starts_tried": 6}, {"distance_Å": 0.2, "screening": 0.277, "electrons": "16 σ, 15 π, 4 δ", "spin": 1, "S²": 0.77, "highest_filled_level_eV": -5.86, "dipole_D": -0.22, "starts_tried": 6}, {"distance_Å": 0.25, "screening": 0.213, "electrons": "16 σ, 15 π, 4 δ", "spin": 1, "S²": 0.76, "highest_filled_level_eV": -5.8, "dipole_D": -0.47, "starts_tried": 6}, {"distance_Å": 0.3, "screening": 0.169, "electrons": "16 σ, 15 π, 4 δ", "spin": 1, "S²": 0.76, "highest_filled_level_eV": -5.89, "dipole_D": -0.85, "starts_tried": 6}, {"distance_Å": 0.35, "screening": 0.137, "electrons": "16 σ, 15 π, 4 δ", "spin": 1, "S²": 0.76, "highest_filled_level_eV": -5.96, "dipole_D": -1.27, "starts_tried": 6}, {"distance_Å": 0.4, "screening": 0.112, "electrons": "16 σ, 15 π, 4 δ", "spin": 1, "S²": 0.76, "highest_filled_level_eV": -5.99, "dipole_D": -1.65, "starts_tried": 6}, {"distance_Å": 0.45, "screening": 0.0911, "electrons": "16 σ, 15 π, 4 δ", "spin": 1, "S²": 0.76, "highest_filled_level_eV": -5.74, "dipole_D": -1.1, "spin_in_other_methods": {"Hartree–Fock": 3}, "next_configuration_eV": 0.03, "starts_tried": 12}, {"distance_Å": 0.5, "screening": 0.0723, "electrons": "17 σ, 14 π, 4 δ", "spin": 3, "S²": 3.76, "highest_filled_level_eV": -6.18, "dipole_D": 0.04, "starts_tried": 11}, {"distance_Å": 0.6, "screening": 0.0448, "electrons": "17 σ, 14 π, 4 δ", "spin": 3, "S²": 3.75, "highest_filled_level_eV": -5.61, "dipole_D": -0.21, "starts_tried": 11}, {"distance_Å": 0.7, "screening": 0.0283, "electrons": "17 σ, 14 π, 4 δ", "spin": 3, "S²": 3.75, "highest_filled_level_eV": -5.56, "dipole_D": -0.32, "starts_tried": 11}, {"distance_Å": 0.8, "screening": 0.0184, "electrons": "17 σ, 14 π, 4 δ", "spin": 3, "S²": 3.75, "highest_filled_level_eV": -5.59, "dipole_D": -0.17, "starts_tried": 11}, {"distance_Å": 0.9, "screening": 0.012, "electrons": "17 σ, 14 π, 4 δ", "spin": 3, "S²": 3.75, "highest_filled_level_eV": -5.62, "dipole_D": 0.13, "starts_tried": 11}, {"distance_Å": 1.0, "screening": 0.00764, "electrons": "17 σ, 14 π, 4 δ", "spin": 3, "S²": 3.75, "highest_filled_level_eV": -5.61, "dipole_D": 0.55, "starts_tried": 11}, {"distance_Å": 1.1, "screening": 0.00451, "electrons": "17 σ, 14 π, 4 δ", "spin": 3, "S²": 3.76, "highest_filled_level_eV": -5.57, "dipole_D": 1.03, "next_configuration_eV": 0.86, "starts_tried": 11}, {"distance_Å": 1.2, "screening": 0.00225, "electrons": "17 σ, 14 π, 4 δ", "spin": 3, "S²": 3.76, "highest_filled_level_eV": -5.49, "dipole_D": 1.52, "next_configuration_eV": 0.64, "starts_tried": 12}, {"distance_Å": 1.3, "screening": 0.000639, "electrons": "17 σ, 14 π, 4 δ", "spin": 3, "S²": 3.77, "highest_filled_level_eV": -5.41, "dipole_D": 1.96, "spin_in_other_methods": {"MP2": 1}, "next_configuration_eV": 0.44, "starts_tried": 12}, {"distance_Å": 1.4, "screening": -0.000464, "electrons": "17 σ, 14 π, 4 δ", "spin": 3, "S²": 3.77, "highest_filled_level_eV": -5.32, "dipole_D": 2.33, "spin_in_other_methods": {"LDA": 1, "MP2": 1}, "next_configuration_eV": 0.29, "starts_tried": 13}, {"distance_Å": 1.5, "screening": -0.00119, "electrons": "17 σ, 14 π, 4 δ", "spin": 3, "S²": 3.78, "highest_filled_level_eV": -5.25, "dipole_D": 2.62, "spin_in_other_methods": {"LDA": 1}, "next_configuration_eV": 0.17, "starts_tried": 15}]}, "convergence_with_the_basis": [{"distance_Å": 0.2, "r²SCAN_eV": {"double_zeta": 3490.6, "triple_zeta": 3474.9, "quadruple_zeta": 3474.1}, "triple_over_quadruple_in_%": 0.0}, {"distance_Å": 0.5, "r²SCAN_eV": {"double_zeta": 366.5, "triple_zeta": 362.2, "quadruple_zeta": 361.8}, "triple_over_quadruple_in_%": 0.1}, {"distance_Å": 0.9, "r²SCAN_eV": {"double_zeta": 34.49, "triple_zeta": 33.4, "quadruple_zeta": 33.27}, "triple_over_quadruple_in_%": 0.4}, {"distance_Å": 1.2, "r²SCAN_eV": {"double_zeta": 4.989, "triple_zeta": 4.689, "quadruple_zeta": 4.641}, "triple_over_quadruple_in_%": 1.0}], "against_VASP": {"about": "How close VASP's PAW files can come. These are other runs than those above: r²SCAN without spin and with Fermi smearing of 0.3 eV, for the pair and its atoms, so that both codes treat spin and occupations alike. The values are free energies. VASP had its PBE-made files, a cubic box of 11 Å and the stated cutoff. Its error is against PySCF with all electrons, and includes those of its frozen cores, its overlapping spheres, its cutoff and its box, and that of PySCF's basis. The box's reached 3.5% in tests with Cs, at 3 eV. VASP's error is given as a percentage only where the all-electron repulsion is over 3 eV. A null is a run that didn't converge or finish, as VASP's may not where its spheres overlap far.", "values": [{"distance_Å": 0.6, "all_electrons_eV": 186.8, "VASP_eV": {"C and Cu at 400 eV": 186.2, "C and Cu_pv at 400 eV": 219.7, "C_h_GW and Cu_sv_GW at 900 eV": 185.2}, "error_in_%": {"C and Cu at 400 eV": -0.3, "C and Cu_pv at 400 eV": 17.7, "C_h_GW and Cu_sv_GW at 900 eV": -0.8}}, {"distance_Å": 0.7, "all_electrons_eV": 101.1, "VASP_eV": {"C and Cu at 400 eV": 108.7, "C and Cu_pv at 400 eV": 118.7, "C_h_GW and Cu_sv_GW at 900 eV": 99.39}, "error_in_%": {"C and Cu at 400 eV": 7.5, "C and Cu_pv at 400 eV": 17.4, "C_h_GW and Cu_sv_GW at 900 eV": -1.7}}, {"distance_Å": 0.8, "all_electrons_eV": 57.21, "VASP_eV": {"C and Cu at 400 eV": 63.39, "C and Cu_pv at 400 eV": 65.16, "C_h_GW and Cu_sv_GW at 900 eV": 56.46}, "error_in_%": {"C and Cu at 400 eV": 10.8, "C and Cu_pv at 400 eV": 13.9, "C_h_GW and Cu_sv_GW at 900 eV": -1.3}}, {"distance_Å": 0.9, "all_electrons_eV": 33.05, "VASP_eV": {"C and Cu at 400 eV": 36.92, "C and Cu_pv at 400 eV": 36.87, "C_h_GW and Cu_sv_GW at 900 eV": 32.85}, "error_in_%": {"C and Cu at 400 eV": 11.7, "C and Cu_pv at 400 eV": 11.6, "C_h_GW and Cu_sv_GW at 900 eV": -0.6}}, {"distance_Å": 1.0, "all_electrons_eV": 18.7, "VASP_eV": {"C and Cu at 400 eV": 21.15, "C and Cu_pv at 400 eV": 20.96, "C_h_GW and Cu_sv_GW at 900 eV": 18.66}, "error_in_%": {"C and Cu at 400 eV": 13.1, "C and Cu_pv at 400 eV": 12.1, "C_h_GW and Cu_sv_GW at 900 eV": -0.2}}, {"distance_Å": 1.1, "all_electrons_eV": 9.722, "VASP_eV": {"C and Cu at 400 eV": 11.21, "C and Cu_pv at 400 eV": 11.15, "C_h_GW and Cu_sv_GW at 900 eV": 9.698}, "error_in_%": {"C and Cu at 400 eV": 15.4, "C and Cu_pv at 400 eV": 14.7, "C_h_GW and Cu_sv_GW at 900 eV": -0.2}}, {"distance_Å": 1.2, "all_electrons_eV": 4.017, "VASP_eV": {"C and Cu at 400 eV": 4.824, "C and Cu_pv at 400 eV": 4.801, "C_h_GW and Cu_sv_GW at 900 eV": 3.992}, "error_in_%": {"C and Cu at 400 eV": 20.1, "C and Cu_pv at 400 eV": 19.5, "C_h_GW and Cu_sv_GW at 900 eV": -0.6}}, {"distance_Å": 1.3, "all_electrons_eV": 0.443, "VASP_eV": {"C and Cu at 400 eV": 0.856, "C and Cu_pv at 400 eV": 0.805, "C_h_GW and Cu_sv_GW at 900 eV": 0.417}}, {"distance_Å": 1.4, "all_electrons_eV": -1.711, "VASP_eV": {"C and Cu at 400 eV": -1.498, "C and Cu_pv at 400 eV": -1.574, "C_h_GW and Cu_sv_GW at 900 eV": -1.734}}, {"distance_Å": 1.5, "all_electrons_eV": -2.924, "VASP_eV": {"C and Cu at 400 eV": -2.802, "C and Cu_pv at 400 eV": -2.864, "C_h_GW and Cu_sv_GW at 900 eV": -2.944}}, {"distance_Å": 1.6, "all_electrons_eV": -3.527, "VASP_eV": {"C and Cu at 400 eV": -3.454, "C and Cu_pv at 400 eV": -3.512, "C_h_GW and Cu_sv_GW at 900 eV": -3.544}}, {"distance_Å": 1.8, "all_electrons_eV": -3.717, "VASP_eV": {"C and Cu at 400 eV": -3.685, "C and Cu_pv at 400 eV": -3.72, "C_h_GW and Cu_sv_GW at 900 eV": -3.73}}]}, "run_times": ["a free atom's levels in PySCF, in r²SCAN and then Hartree–Fock, to choose its frozen core, 2 runs (1 atoms): 2 to 3 s each on 16 vCPUs (AMD EPYC).", "all-electron runs of a free atom in PySCF: a search of its configurations in r²SCAN, and then LDA, PBE0, ωB97M-V, Hartree–Fock, MP2 and CCSD(T), 2 runs (1 atoms): 6 to 70 s each on 16 vCPUs (AMD EPYC).", "all-electron runs of the pair at each distance in PySCF: a search of its configurations in r²SCAN, and then LDA, PBE0, ωB97M-V, Hartree–Fock, MP2 and CCSD(T) (2 atoms): 3,878 s on 16 vCPUs (Intel Xeon).", "a search of the pair's configurations, in all-electron Hartree–Fock in PySCF (2 atoms): 163 s on 16 vCPUs (Intel Xeon).", "all-electron runs of a free atom in PySCF, from each high-spin filling of its s and d orbitals: r²SCAN, LDA, PBE0, ωB97M-V, Hartree–Fock, MP2 and CCSD(T) (1 atoms): 85 s on 16 vCPUs (AMD EPYC).", "all-electron r²SCAN single points without spin in PySCF, of the pair and its atoms (2 atoms): 60 s on 16 vCPUs (AMD EPYC)."]}